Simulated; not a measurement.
{"formula": "GeV(BO3)2", "space_group": "R-3", "property": "refractive index and optical absorption", "method": {"name": "r²SCAN+U by independent particles, moved to HSE06's gap, without excitons, local fields, phonons or spin–orbit coupling", "program": "dft", "known_error": "We have no test on magnets, and in our tests on 54 other crystals with direct gaps over 1.2 eV, it missed the refractive index measured below the gap by 3% on average."}, "notes": ["In a magnet one shift for all transitions is crude, and those within an ion's own shell, which colour many such crystals, are missing.", "The onsets share the error of HSE06's gap. In our tests on seven magnetic oxides of Ti or V, HSE06's gap was 0.9 to 2.2 eV wider than the measured one.", "The remaining notes are on the crystal's structure and ground state.", "In our tests on oxides, the gap in r²SCAN with a U missed measured ones by 0.5 eV on average, and was about as often too wide as too narrow.", "r²SCAN+U can choose the wrong magnetic order, or give one to a crystal that really has none."], "caution": "Some of these results are doubtful; see the notes after them.", "structure": {"cell": {"a": 4.612, "c": 14.613}, "sites": [["Ge", "3a", 0, 0, 0], ["V", "3b", 0, 0, 0.5], ["B", "6c", 0, 0, 0.2596], ["O", "18f", 0.0223, 0.383, 0.4092]], "relaxed_in": "r²SCAN+U (U = 1 eV on V)", "starting_structure": "a calculated one from the Open Quantum Materials Database"}, "values": {"refractive_index_at_long_wavelengths": 1.84, "electronic_permittivity": 3.37, "refractive_index_at_589_nm": 1.86, "refractive_index_at_589_nm_by_polarisation": {"across c": 1.89, "along c": 1.81}, "birefringence_at_long_wavelengths": 0.077, "birefringence_at_589_nm": 0.08, "abbe_number": 43, "onset_of_direct_absorption_at_1_per_μm_eV": 3.58, "onset_above_band_gap_eV": 0.38, "onset_of_direct_absorption_at_10_per_μm_eV": 6.81, "direct_absorption_at_589_nm_per_μm": 0, "efficiency_of_an_ideal_solar_cell_0.5_μm_thick_by_direct_absorption_percent": 1.0}, "ground_state": {"method": "r²SCAN+U", "program": "dft", "energy_above_hull_meV_per_atom": 38, "magnetic_order": "antiferromagnetic"}, "notes_on_the_results": {"notes": ["Every transition is moved up by 0.96 eV, which makes the least direct gap 3.23 eV, as in HSE06. The band gap in HSE06 is 3.20 eV, and without phonons nothing is absorbed between the two.", "The transition across r²SCAN+U's least direct gap is forbidden or nearly so: its Kane energy 2|p|²/m is under 0.01 eV. No transition at that point up to 3.0 eV higher has a mean Kane energy of 1 eV.", "Direct absorption that is under 1 per μm, but can still matter in a thick piece, begins at the least direct gap of 3.23 eV.", "Some polarisation reaches 1 per μm at 3.48 eV, and at 3.89 eV all of them do, a spread of 0.41 eV. By axis, it is first reached at 3.52 eV across c and 3.89 eV along c.", "Up to 10 eV, the mean ε₂, smoothed by 0.1 eV, has peaks of 0.68 at 4.5 eV, 0.21 at 5.9 eV and 1.8 at 7.8 eV.", "The order of its spins splits polarisations that the given structure makes alike, so the spread of the onsets is unsure, and the birefringence may owe something to that order."]}, "run_times": {"this_property": ["HSE06 single point with band energies (20 atoms, 48 k-points, bands at 4 k-points, spin-polarised): 46 s on 16 vCPUs (AMD EPYC).", "r²SCAN+U single point with independent-particle optics (20 atoms, 224 k-points, 126 bands, k·p interpolation between the k-points, spin-polarised): 72 s on 16 vCPUs (AMD EPYC).", "r²SCAN+U single point with independent-particle optics (20 atoms, 224 k-points, 1 k-point for the optics, 36 empty bands, spin-polarised): 57 s on 16 vCPUs (AMD EPYC).", "Together these used 47 vCPU-minutes."]}}